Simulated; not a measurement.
{"formula": "ZnNi4O5", "space_group": "Immm", "property": "magnetic ground state among collinear orders", "method": {"name": "r²SCAN+U (U = 2.4 eV on Ni)", "program": "dft", "known_error": "On oxides and halides with a U in our tests, it told rightly whether a magnet has a net moment or is an antiferromagnet in 158 of 184, missed measured ordered moments by 0.3 μB on average, and gave an order to 10 of 11 that really have none. Its competing phases and elements may have used one too. Put on one zero, their energies agreed within 0.13 meV per atom in nine of ten, but about one magnetic run in fifty ended in another state."}, "notes": ["The moments are spins alone, and a site's is that within a sphere whose radius is about 0.4 of its atom's shortest bond.", "A label such as Ni1 counts that element's sites, in the structure's order.", "In our tests on oxides of divalent Mn or Ni, the gap in r²SCAN with a U was mostly too narrow, by up to 1.8 eV."], "caution": "Some of these results are doubtful; see the notes after them.", "structure": {"cell": {"a": 2.974, "b": 4.195, "c": 14.848}, "sites": [["Zn", "2a", 0, 0, 0], ["Ni", "4i", 0, 0, 0.2008], ["Ni", "4i", 0, 0, 0.3994], ["O", "2d", 0.5, 0, 0.5], ["O", "4j", 0.5, 0, 0.102], ["O", "4j", 0.5, 0, 0.3003]], "relaxed_in": "r²SCAN+U (U = 2.4 eV on Ni)", "starting_structure": "a calculated one from the Materials Project"}, "values": {"magnetic_order": "antiferromagnetic", "kind_of_order_is_decided_in_this_method": true, "net_moment_μB_per_formula_unit": 0.0, "site_moments_μB": {"Ni1": [1.67, -1.67], "Ni2": [1.66, -1.66], "O2": [0.07, -0.07]}, "list_of_orders": [{"order": "the ground state's order (spins opposed in 3/5 of the Ni1–Ni2 pairs at 2.97 Å, none of the Ni2–Ni2 pairs at 2.98 Å, all at 3.00 Å, all of the Ni1–Ni2 pairs at 4.20 Å, all of the Ni1–Ni1 pairs at 4.21 Å and all of the Ni2–Ni2 pairs at 4.21 Å)", "energy_meV_per_magnetic_atom": -90}, {"order": "spins opposed in 2/5 of the Ni1–Ni2 pairs at 2.97 Å, all of the Ni2–Ni2 pairs at 2.98 Å, none at 3.00 Å, all of the Ni1–Ni2 pairs at 4.20 Å, all of the Ni1–Ni1 pairs at 4.21 Å and all of the Ni2–Ni2 pairs at 4.21 Å", "energy_meV_per_magnetic_atom": -88}, {"order": "spins opposed in 3/5 of the Ni1–Ni2 pairs at 2.97 Å, none of the Ni2–Ni2 pairs at 2.98 Å, none at 3.00 Å, all of the Ni1–Ni2 pairs at 4.20 Å, all of the Ni1–Ni1 pairs at 4.21 Å and all of the Ni2–Ni2 pairs at 4.21 Å", "energy_meV_per_magnetic_atom": -74}, {"order": "parallel spins", "energy_meV_per_magnetic_atom": 0}]}, "ground_state": {"method": "r²SCAN+U", "program": "dft", "energy_above_hull_meV_per_atom": 24}, "notes_on_the_results": {"notes": ["By their coarse meshes of k-points, the list's energies can be several meV off.", "Spins are opposed in all of the Ni1–Ni2 pairs at 2.95 Å and in half of the Ni1–Ni1 pairs at 2.96 Å. The pairs that O bridges at over 140° are Ni–O–Ni at 4.19 Å (179 to 180°) and 4.22 Å (180°), all opposed.", "This is the lowest state found from 23 collinear starts. The list's distances and energies, per Ni, are from rougher runs with fewer k-points, on the structure relaxed from parallel spins. With the two compared states relaxed and with the full k-points, this state lies 91 meV per Ni below parallel spins. The list leaves out further states, from −71 up."]}}